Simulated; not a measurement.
{"step": "CH3OH* → CH2OH* + H*", "face": "Mo(111)", "about": "Part of a network of reactions for the thermal atomic layer deposition of Mo on itself. The slab was cut from the crystal at rev-vdW-DF2's lattice (a = 3.149 Å), and is 9.7 Å thick, with its lowest 50% of atoms held. In rev-vdW-DF2 its surface energy is 8% above that of the lowest face that was tried, (110). In rev-vdW-DF2's tests of this slab with Cl, CO and an adatom, a finer k-mesh than the energies' moved an energy of adsorption by up to 0.03 eV (1.5%), a wider cell (where the site was the same) by 0.010 eV (0.6%), and more held layers by 0.06 eV (3.7%), where the percentages are of those energies' mean size.", "method": "Plane-wave PAW DFT in our DFT code. rev-vdW-DF2 made the structures and vibrations, from starts that learned potentials proposed, and r²SCAN+rVV10, optB88-vdW and RPBE are single points on those structures. optB88-vdW is close kin to rev-vdW-DF2, so their agreement shows little, and RPBE has no dispersion, so it binds large fragments too weakly. A star marks what is adsorbed. Each fragment is alone in its cell on a clean face, where a film that grows is crowded and rough. Energies are electronic, with no zero-point energy unless they say so. The slab is Mo84, with its lowest 42 atoms held, in a cell of 1.20 nm² by 27.5 Å, with a dipole correction. Its k-mesh is 2×2 shifted for structures and 3×3 shifted for energies, which are extrapolated from a Gaussian smearing of 0.2 eV. Each energy had a search for lower electronic states. rev-vdW-DF2's also tested for a magnet, and the other methods have spin only where it found one. Wavenumbers are with the slab held still, so by the reduced mass the stretch of a bond to one of its atoms is too low, by up to about half where that atom is much the lighter. Reactants and products are each at their lowest found, and apart, from runs that aren't among those timed here. Free molecules and solids were relaxed in rev-vdW-DF2 too, in cells and meshes of their own, and each method has one cutoff for them and the slab. Atoms count as bonded within 1.22 times the sum of their covalent radii plus 0.1 Å, and hollows of different stacking aren't told apart.", "search": "The learned potential PET-MAD began 18 scans and 40 guesses with the bonds half made, and refined the lowest, which it also tried at 24 other places. Another learned potential climbed from 32 copies of the lowest tops. DFT tried 3 of the lowest paths, and a lower one may exist. Moves between sites and conformers are taken to be faster than the step. One calculator jumped between all these structures, which is the likely cause of any warning on its trajectory's energy.", "known_errors": ["Against 15 barriers of small molecules on Ru, Rh, Ir and NiAl, derived from measurements (three are those of functionals that match molecular beams, one of them RPBE), the mean absolute error was 0.41 eV (46% of the mean size) in rev-vdW-DF2, 0.50 (55%) in r²SCAN+rVV10, 0.35 (39%) in optB88-vdW and 0.16 (18%) in RPBE. On average rev-vdW-DF2 put the 7 from the gas 0.56 eV (77%) too low, the 5 splittings on the surface 0.29 eV (31%) too low and the 3 recombinations 0.28 eV (22%) too high. In rev-vdW-DF2, 29 differences between them of over 0.2 eV (0.87 on average) were 58% off, and 86% had the right sign. So rev-vdW-DF2 missed our pass mark (0.2 eV and 25%, with differences under 50% off and 85% right in sign). RPBE met it. Trends between faces are barely tested. No measured case had a halogen, a precursor or a large ligand, or was on Mo or a silicide.", "A random 162 steps were searched again on PET-MAD alone, about three times as hard and from another seed. In rev-vdW-DF2 its top was over 0.1 eV lower (about 14% of a typical barrier) in 24, and that much higher in 11. Only 10 of the lower ones were converged saddles that lead to the products, and those were at most 0.5 eV lower.", "As a test of the program alone, VASP made r²SCAN+rVV10 single points on the same structures for 1099 steps of smaller fragments without spin. Its barriers differed from our DFT code's by a mean 0.004 eV (0.6% of their mean size), and by at most 0.03."], "outcome": "The top is a saddle that was converged on DFT's forces, with a negative curvature along its mode. DFT relaxations from its two sides gave the structures before and after it. Those could stop at 0.05 eV/Å, so either may be a shelf and no true minimum.", "top_above_the_reactants_eV": {"rev-vdW-DF2": 0.81, "r²SCAN+rVV10": 0.86, "optB88-vdW": 0.88, "RPBE": 0.92, "range": "0.11 eV, 13% of their mean size (0.07 eV without RPBE)"}, "top_above_the_free_molecule_eV": {"rev-vdW-DF2": -0.09, "r²SCAN+rVV10": -0.17, "optB88-vdW": -0.05, "RPBE": 0.53, "range": "0.70 eV, 333% of their mean size (0.12 eV without RPBE)", "signs": "differ, but only by RPBE's"}, "reaction_energy_eV": {"rev-vdW-DF2": -0.33, "r²SCAN+rVV10": -0.47, "optB88-vdW": -0.28, "RPBE": -0.07, "range": "0.40 eV, 139% of their mean size (0.19 eV without RPBE)", "signs": "agree"}, "rates": {"about": "By transition-state theory, at kT/h over the highest in free energy of the top and the two sides, with no tunnelling, diffusion or count of equivalent paths. Where two fragments meet, a constant is per site, and is to be multiplied by both coverages. The adsorbate's atoms vibrate harmonically on a rigid slab, with imaginary modes and those under 50 cm⁻¹ raised to that, which understates the entropy of what is loosely bound.", "°C": [200, 300, 400], "forward": {"rev-vdW-DF2_zero_point_change_to_the_top_eV": -0.18, "rev-vdW-DF2_prefactor_over_the_top_at_300_°C_per_s": "1.4e+12", "log10_rate_constant_per_s": {"rev-vdW-DF2": [5.3, 6.5, 7.4], "r²SCAN+rVV10": [4.8, 6.1, 7.1], "optB88-vdW": [4.6, 5.9, 6.9], "RPBE": [4.1, 5.6, 6.6], "range": [1.2, 0.9, 0.8], "range_without_RPBE": [0.7, 0.6, 0.5]}}, "backward": {"rev-vdW-DF2_zero_point_change_to_the_top_eV": 0.01, "rev-vdW-DF2_prefactor_over_the_top_at_300_°C_per_s": "2.8e+13", "log10_rate_constant_per_s": {"rev-vdW-DF2": [1.1, 3.3, 4.8], "r²SCAN+rVV10": [-0.9, 1.7, 3.5], "optB88-vdW": [0.9, 3.1, 4.7], "RPBE": [2.7, 4.6, 6.0], "range": [3.6, 2.9, 2.5], "range_without_RPBE": [2.0, 1.6, 1.3]}}, "from_the_gas": {"about": "Of an ideal gas that is trapped at every collision, and then either leaves or takes this step, on 15 sites a nm².", "collisions_per_site_and_s_at_10_Pa": [14000.0, 13000.0, 12000.0], "log10_chance_per_collision": {"rev-vdW-DF2": [-1.6, -1.8, -2.0], "r²SCAN+rVV10": [-0.8, -1.2, -1.4], "optB88-vdW": [-2.1, -2.3, -2.4], "RPBE": [-8.2, -7.4, -6.7], "range": [7.4, 6.2, 5.3], "range_without_RPBE": [1.3, 1.1, 1.0]}}}, "in_rev-vdW-DF2": {"apart": {"CH3OH*": "O to 1 Mo", "CH2OH*": "C to 2 Mo; O to 1 Mo", "H*": "H to 2 Mo"}, "along_the_path": {"before": {"eV_against_the_top_on_the_structures_mesh": -0.77, "parting_C1–H4_Å": 1.1, "bonded": "O to 1 Mo"}, "top": {"eV_against_the_top_on_the_structures_mesh": 0.0, "parting_C1–H4_Å": 1.48, "bonded": "C to 1 Mo; H to 1 Mo; O to 1 Mo"}, "after": {"eV_against_the_top_on_the_structures_mesh": -1.07, "parting_C1–H4_Å": 3.91, "bonded": "C to 2 Mo; H to 3 Mo; O to 1 Mo"}}, "at_the_top": {"bonds_to_the_slab_Å": {"C1–Mo(s)": [2.26], "H4–Mo(s)": [1.84], "O5–Mo(s)": [2.28]}, "own_bonds_Å": {"C1–H2": 1.1, "C1–H3": 1.09, "C1–O5": 1.44, "O5–H6": 1.0}, "bader_charge_e": -0.29, "bader_charges_e": {"C1": 0.24, "H2": 0.05, "H3": 0.06, "H4": -0.12, "O5": -1.05, "H6": 0.53}, "work_function_eV": {"clean": 4.27, "with_it": 3.98}, "d_band_centre_of_the_bonded_atoms_when_clean_eV": -0.09, "largest_move_of_a_slab_atom_Å": 0.17, "wavenumbers_cm-1": "824i 70 88 132 263 316 529 561 855 897 1081 1150 1280 1389 1561 2990 3079 3222", "structure_Å": "C1 0.00 0.00 2.31; H2 0.56 -0.89 2.62; H3 -0.87 0.22 2.94; H4 -0.71 -0.62 1.16; O5 0.82 1.19 2.27; H6 1.75 0.95 2.02; Mo(s) 0.06 0.73 0.17"}}, "notes": ["No barrier was sought between the gas and its adsorbed state."], "run_times": ["a search for a fragment's poses with the learned potential PET-MAD (90 atoms): 137 s on 16 vCPUs (AMD EPYC).", "a search for a step's saddles with the learned potential PET-MAD (90 atoms): 1,553 s on 16 vCPUs (AMD EPYC).", "rev-vdW-DF2 search for a saddle and its ends in our DFT code, with the learned potential PET-MAD choosing the steps (90 atoms): 2,984 s on 16 vCPUs (Intel Xeon).", "rev-vdW-DF2 relaxation of a slab in our DFT code (84 atoms): 71 s on 16 vCPUs (Intel Xeon).", "rev-vdW-DF2 single point on a slab in our DFT code, with a search for lower electronic states, 3 runs (84 to 90 atoms): 73 to 1,088 s each on 16 vCPUs (AMD EPYC, Intel Xeon).", "r²SCAN+rVV10 single point on a slab in our DFT code, with a search for lower electronic states, 2 runs (84 to 90 atoms): 220 to 551 s each on 16 vCPUs (AMD EPYC, Intel Xeon).", "optB88-vdW single point on a slab in our DFT code, with a search for lower electronic states, 2 runs (84 to 90 atoms): 70 to 101 s each on 16 vCPUs (AMD EPYC).", "RPBE single point on a slab in our DFT code, with a search for lower electronic states, 2 runs (84 to 90 atoms): 80 to 136 s each on 16 vCPUs (AMD EPYC, Intel Xeon).", "searches for saddles and their ends with a learned potential, and not DFT (90 atoms): 28 s on one shared H100.", "rev-vdW-DF2 force constants of an adsorbate by finite differences in our DFT code (90 atoms): 1,635 s on 16 vCPUs (Intel Xeon)."]}